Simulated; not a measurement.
{"formula": "CdTe", "space_group": "F-43m", "property": "point defect", "of": {"defect": "Cu on Cd's site"}, "method": {"name": "r²SCAN+rVV10 supercell at one k-point, searched from several starting structures in PBEsol, corrected for its size, and set against HSE06's band edges, with the energies of the states that are stable or nearly so from a larger supercell of 128 atoms", "program": "VASP 6.6.1, with our DFT code for the band edges and the permittivity, and pydefect 0.10.1 for the correction", "known_error": "Twenty-four acceptors' levels were 0.26 eV from measured ones on average, and mostly too deep, and localised holes were up to 0.8 eV too deep; formation energies were 0.5 eV off for Schottky and Frenkel pairs, nearly all in halides, and a like calculation of neutral oxygen vacancies was 0.8 eV off; those tests had no larger supercell, with which 21 acceptors' error fell from 0.22 to 0.16 eV. This method failed a later check on 3d metals on a host atom's site, though it would have passed without the cases in Ge. It missed 8 of 35 measured levels, and we allowed at most a fifth. With each missed one put at a band edge, it was off by 19% of the gap on average, and a guess of mid-gap by 23%. That leaves out 10 more, which it hadn't been run for. Of the 19 in hosts other than Ge it missed 1, and was off by 10%, against that guess's 24%."}, "notes": ["Charges from +1 to −3 were calculated, in a supercell of 54 atoms whose images lie 13.8 Å apart. There, at one mean-value k-point, away from Γ, VASP relaxed 14 defect structures with PBEsol, and then, with r²SCAN+rVV10, the best at each charge that the defect held. A relaxation stops, often at its first step in the second functional, once it is predicted to gain under 4 meV more in the first or 8 meV in the second, and that gain is counted. One that runs out of steps may have up to 50 meV left. The size correction (after Kumagai and Oba) uses a static permittivity of 10.5.", "Where Cu has a partly filled d or f shell, its levels are less sure, since r²SCAN misplaces such a shell.", "The remaining notes are on the crystal's structure and ground state.", "Without spin–orbit coupling, a narrow gap in r²SCAN+rVV10 of a compound of Sb, Te, Hg or Tl can be too wide as well as too narrow.", "With spin–orbit coupling a gap in r²SCAN+rVV10 is usually too narrow, so it needn't be nearer the real one than the gap without."], "caution": "Some of these results are doubtful; see the notes after them.", "structure": {"cell": {"a": 6.52}, "sites": [["Cd", "4a", 0, 0, 0], ["Te", "4c", 0.25, 0.25, 0.25]], "relaxed_in": "r²SCAN+rVV10", "starting_structure": "a measured one from the Crystallography Open Database"}, "values": {"host_band_gap_eV": 1.57, "stable_charges": [0, -1], "further_charges_may_be_stable": true, "transition_levels": [{"charges": "0/-1", "above_valence_band_eV": 0.52, "below_conduction_band_eV": 1.05}], "formation_energy_with_fermi_level_at_valence_band_top_eV": {"0": 0.57, "-1": 1.09}, "formation_energy_with_fermi_level_in_mid_gap_eV": 0.3, "growth_for_these_energies": {"favours_the_defect": "most", "chemical_potentials_from_elements_at_0_K_eV": {"Cu": -0.14, "Cd": -1.03}, "in_equilibrium_with": ["solid CuTe from the Materials Project"]}, "unpaired_electrons": {"0": 1, "-1": 0}}, "measured": ["Measured on CdTe (F-43m): defect level above the valence band 147 meV (for Cu, acceptor, substitutional, photoluminescence).", "Measured on CdTe (F-43m): defect level above the valence band 0.15 eV (for Cu, acceptor, photoluminescence)."], "ground_state": {"method": "r²SCAN+rVV10", "program": "our DFT code", "energy_above_hull_meV_per_atom": 0, "magnetic_order": "none"}, "notes_on_the_results": {"notes": ["Aligned by the mean electrostatic potential, HSE06's valence-band top lies 0.22 eV below r²SCAN+rVV10's, and its conduction-band bottom 0.19 eV above r²SCAN+rVV10's, whose gap is 1.17 eV with the supercell's settings. These values leave out spin–orbit coupling, which narrows the ground state's gap by 0.26 eV. Unless it is said below, a deep level stays put while those edges move, so its depth changes by that edge's shift.", "With r²SCAN+rVV10, VASP also relaxed the states that are stable or nearly so in a larger supercell, of 128 atoms whose images lie 18.4 Å apart, and corrected them likewise. That changed their energies by +0.03 eV at 0, +0.02 eV at 0 with the hole trapped and −0.03 eV at −1. The results include those changes, while the structures, the relaxation that follows a capture and any other state's energy are the first cell's. Counting from the valence-band top, the first cell alone gave (0/−1) at 0.57 eV.", "At the level (0/−1) the hole is localised on a single Cu (one with 4 Te neighbours), though it is at the point of spreading. Its energy is taken from the orbital that it empties, in the distorted cell with that orbital filled, since r²SCAN would spread it out, and moves with the valence-band top from r²SCAN to HSE06. It isn't known whether the defect can turn positive, since no starting structure put a second hole into the first one's distortion.", "At a charge of −1, it has 4 Te at 2.58 to 2.61 Å, where Cd had 4 Te at 2.82 Å. At a charge of 0 the defect has the localised hole. 45% of its orbital is on one Cu, with 21% in all on two Te nearby. The Cu's 4 bonds to Te, of 2.58 to 2.61 Å, lengthen by 0.02 Å.", "The following capture's numbers are only for information, and aren't settled, since the carrier is loosely trapped, and in GaN such a one's emission came out 0.8 eV too low. At a charge of 0 the defect can capture an electron from the conduction-band bottom, which frees 1.05 eV. The atoms then move, by 2.1 amu^½ Å in mass-weighted distance, and give 0.12 eV to phonons, so the emission peaks at 0.93 eV. Of that relaxation, 0.06 eV is the correction for the cell's size, mostly for the ions' polarisation beyond it. The motion and its forces are only those within the cell. They relax too little within the cell for the phonons' energy to be told from noise, but by a classical estimate the band is 0.19 eV wide at half its height at 300 K. As it came, that energy is 14 meV, for a Huang–Rhys factor of 8.4, which is only for information. The two states' parabolas cross 1.8 eV up, which is the classical barrier to capture without light. Any error in HSE06's gap passes into these energies.", "With the Fermi level less than 0.49 eV below the conduction-band bottom its energy is below zero, so it would form until it had pushed the Fermi level back.", "In GaN, two holes that spread as far over their neighbours as this one still came out about 0.2 eV too deep in the larger supercell. Only the nearest neighbours are listed, so longer bonds may be left out."]}, "run_times": {"this_property": ["Our DFT code, r²SCAN single point, 2 runs (2 atoms): 2 s (5×5×5 k-mesh) and 3 s (8×8×8 k-mesh) on 4 vCPUs (Intel Xeon 6975P-C).", "Our DFT code, r²SCAN single point with band energies, 3 runs (2 atoms): from 3 s (7×7×7 k-mesh, bands at 4 k-points) to 5 s (5×5×5 k-mesh, bands at 2 k-points) on 4 vCPUs, summing to 12 s.", "Our DFT code, HSE06 single point (2 atoms, 6×6×6 k-mesh): 4 s on 16 vCPUs (AMD EPYC).", "Our DFT code, r²SCAN DFPT Γ-point phonons, permittivity and Born charges with their ground state (2 atoms, 7×7×7 k-mesh, 10×10×10 k-mesh for the density and further k-points of its own for the field's response): 36 s on 4 vCPUs (AMD EPYC).", "pydefect, finite-size charge corrections, 19 runs: 2 s each on 4 vCPUs, summing to 38 s.", "Its runs, timed or not, include those on the perfect crystal, and any on an element, but not those behind its hull of competing phases."]}}